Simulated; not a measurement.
{"property": "core-level binding energies and their shifts (XPS)", "surface": "bare anatase TiO₂(101)", "species": "AlMe3 (trimethylaluminium), adsorbed whole. Its Al is bonded to 1 O of the surface; 1 of its C is bonded to 1 Ti of the surface.", "structure_from": "r²SCAN+rVV10 in our DFT code relaxed it, after a search with a learned potential. It's the lowest structure found in which the adsorbate stays whole, and its reactions, which may lead lower, weren't searched for. In that functional it lies at -1.65 eV from the clean slab and the free adsorbate.", "series": ["Core levels after adsorption of the methylaluminium chlorides on bare anatase TiO₂(101), changing the number of Cl", "Core levels after adsorption of compounds of Al on bare anatase TiO₂(101), changing the ligands", "Core levels after adsorption of the compounds MMe3 on bare anatase TiO₂(101), changing the central atom M", "Core levels after adsorption of AlMe3 on bare oxides, changing the oxide", "Core levels after adsorption of AlMe3 on bare TiO₂ and SrTiO₃, changing the form and face"], "slab": "The slab was cut from the bulk crystal, with 4 corrugated layers, of which the lowest is held. Its back is bare and relaxed. Here its cell has 96 O, 48 Ti, Al, 3 C and 9 H in all, on 1.16 nm², which makes 0.86 of the added species per nm².", "definition": "A binding energy is the energy that takes one electron out of that atom's core shell, with the other electrons relaxed and the nuclei held, as in the main line of an X-ray photoelectron spectrum (XPS). It counts from the clean face's vacuum level, with the substrate's own lines held where they are on the clean face, as spectra are aligned in practice. A measured spectrum counts from the sample's Fermi level, and so lies several eV lower, so it's the distances between the lines here, the substrate's included, that compare with one. A shift is this line less the other, so that a positive one is a higher binding energy. Its initial-state part is the change in the depth of the shell's Kohn–Sham level without a hole, and its final-state part is the rest, which is negative where the hole is better screened. Satellites, multiplets and vibrations are left out.", "method": "Plane-wave PAW DFT in VASP 6.6.1, in r²SCAN, HSE06 and PBEsol, all on that one structure, with a cutoff of 450 eV, real-space projectors, Gaussian smearing of 0.05 eV, the Γ point, and the Coulomb kernel cut off across the vacuum. The PAW files are O, Ti_sv, Al_GW, C and H. Each energy is the difference of two self-consistent total energies, with and without the hole (ΔSCF). The hole is spherical and has no spin, and the rest of the core is frozen. The runs have no spin. The electron leaves the slab. Our own classical correction turns the thin slab, with a hole in every cell, into a thick solid with one hole. It treats the hole as a charge in a layered dielectric (after Komsa and Pasquarello, Phys. Rev. Lett. 110, 095505, 2013), whose permittivity is the slab's own answer to a field in r²SCAN. With a hole the bands' fillings are held, with few or no empty bands, so VASP's warnings of too few bands and of their order are expected. The energy is minimised until a step gains under 3 meV, or for at most 16 steps (twice, if those still gain over 30), in PBEsol from the ground state's orbitals, and then in each other functional from the last one's. That aims at the state which grows out of the ground state, though where the hole pulls an empty level down, electrons can drift into it. Charges are Bader's, from critic2, and count the hole's own. They're only a rough guide to a shift, since a hole makes its atom's basin swell, and the border between two atoms of one element moves easily. So a species' gain of Bader electrons overstates what the hole draws from the slab, most of all where its atom is bonded to the surface. A bond here is a distance within about 0.4 Å of the sum of two covalent radii.", "scale": "The calculation gives only differences, so each functional is made to match one measured line of each element, which no shift depends on: Al 2p3/2 at 72.7 eV from the Fermi level in aluminium (as given by Preobrajenski et al., 2021), with HSE06 made to match r²SCAN on AlCl3 gas instead; C 1s at 290.84 eV in CH4 gas (as given by Wang and Chong, 2025); Ti 2p3/2 at 453.8 eV from the Fermi level in titanium (as given by the X-Ray Data Booklet), with HSE06 made to match r²SCAN on TiCl4 gas instead; O 1s at 539.9 eV in H2O gas (as given by Ozaki et al., 2016). ", "known_errors": "Our lab check was on OH, water and small molecules on oxides, half of them on TiO₂. r²SCAN missed 14 measured shifts between two lines of one element in one sample by 0.30 eV on average, or 11% of their mean size (HSE06 by 0.31 eV and PBEsol by 0.29 eV), and by 1.1 at most, and had the right sign in 14 of the 14 of 0.2 eV or more. It missed 4 distances between lines of unlike elements by 0.34 eV on average, or 0.16% (HSE06 by 0.26 eV and PBEsol by 0.53 eV), and by 0.5 at most. That met our own marks. It had no case like this one, with such a species on this sort of substrate, so these values' errors may be larger. A transition metal's own line in a compound is less sure: r²SCAN missed 6 measured shifts of Ti, Cr, Fe and Co between gases by 0.45 eV on average, or 18% (HSE06 by 0.30 eV). The scale of Al and Ti is set in a metallic crystal, and carries over to other materials less well. On such scales r²SCAN's binding energies of gases were off from measurements by -0.1 to +0.1 eV for Sn, -1.2 to -0.3 eV for Ti, -1.1 to -0.3 eV for Cr, +0.3 to +0.4 eV for Fe and +0.2 to +0.9 eV for Co (at most 0.3%), and no other element was tested. A distance between such a line and another element's has that error too, and shifts between like compounds should be surer. On the molecules by which we chose the PAW files, r²SCAN's shifts differed on average from those of all-electron PySCF, whose whole core relaxes, by 0.15 eV for Al (6%; 6 molecules; 0.09 eV in the final-state part alone), 0.05 eV for C (1%; 10 molecules; 0.03 eV in the final-state part alone), 0.09 eV for Ti (3%; 3 molecules; 0.10 eV in the final-state part alone) and 0.03 eV for O (2%; 8 molecules; 0.05 eV in the final-state part alone). In tests on a few insulators and semiconductors, a line moved by 0.03 eV on average and 0.16 at most with the holes twice as far apart, at the same coverage (21 holes, in PBEsol); by 0.03 eV on average and 0.10 at most with a thicker slab (9 holes, in PBEsol); by 0.01 eV on average and 0.08 at most with a finer k-mesh (15 holes, in PBEsol); by 0.03 eV on average and 0.13 at most with a cutoff of 600 eV and exact projectors (9 holes, in r²SCAN). Between our thin slabs of one compound, the distance of the substrate's own lines from each other varies by up to about 0.4 eV (0.7 in SrTiO₃). No shift of a surface species from a free molecule was checked against measurements, and such a one also has the error of the face's vacuum level. The lines are for this coverage, and include the field of the species in the other cells. In three PBEsol tests outside metals, a quarter of the coverage moved a line by 0.14 to 0.37 eV, or 14 to 27% of the species' change to the vacuum level. A line also depends on its structure: bonds 0.02 Å shorter moved one molecule's Hf 4f by 0.22 eV.", "substrate": {"about": "Its own lines are of a hole on one atom near the clean slab's middle, which is only 6 Å under its outermost atoms, moved by their initial-state shifts to the mean of that element's atoms there.", "binding_energy_eV": {"Ti 2p3/2": {"r²SCAN": 463.4, "HSE06": 463.7, "PBEsol": 462.98}, "O 1s": {"r²SCAN": 535.58, "HSE06": 535.64, "PBEsol": 535.67}}, "electronic_permittivity_in_the_slab's_middle_in_r²SCAN": 5.4, "change_of_the_vacuum_level_from_the_clean_face's_in_r²SCAN_eV": 0.15}, "lines": [{"line": "Al 2p3/2", "atom": "Al1", "which_is": "Al in AlMe3, bonded to 3 C, and to O of the surface", "atoms_like_it_with_itself": 1, "bond_lengths_ang": {"C": [1.95, 1.96, 2.11], "surface O": [1.82]}, "height_over_the_clean_face's_outermost_heavy_atom_ang": 1.8, "binding_energy_eV": {"r²SCAN": 77.78, "HSE06": 77.75, "PBEsol": 77.69}, "shifts": [{"from": "free AlMe3's Al bonded to 3 C", "eV": {"r²SCAN": -1.56, "HSE06": -1.55, "PBEsol": -1.63}, "initial-state_part_in_r²SCAN_eV": -0.03, "final-state_part_in_r²SCAN_eV": -1.53}], "in_r²SCAN": {"bader_charge_without_and_with_the_hole_e": [2.33, 2.46], "species'_gain_of_bader_electrons_with_the_hole": 0.23, "correction_for_the_hole's_images_already_included_eV": 3.57}}, {"line": "C 1s", "atom": "C2", "which_is": "C in AlMe3, bonded to 3 H and Al, and to Ti of the surface", "atoms_like_it_with_itself": 1, "bond_lengths_ang": {"H": [1.09, 1.1, 1.1], "Al": [2.11], "surface Ti": [2.37]}, "height_over_the_clean_face's_outermost_heavy_atom_ang": 1.6, "binding_energy_eV": {"r²SCAN": 288.61, "HSE06": 288.7, "PBEsol": 288.68}, "shifts": [{"from": "free AlMe3's C bonded to 3 H and Al", "eV": {"r²SCAN": -0.84, "HSE06": -0.78, "PBEsol": -0.87}, "initial-state_part_in_r²SCAN_eV": 0.94, "final-state_part_in_r²SCAN_eV": -1.78}], "in_r²SCAN": {"bader_charge_without_and_with_the_hole_e": [-0.73, -1.39], "species'_gain_of_bader_electrons_with_the_hole": 0.24, "correction_for_the_hole's_images_already_included_eV": 3.46}}, {"line": "C 1s", "atom": "C3", "which_is": "C in AlMe3, bonded to 3 H and Al", "atoms_like_it_with_itself": 2, "bond_lengths_ang": {"H": [1.09, 1.09, 1.1], "Al": [1.95]}, "height_over_the_clean_face's_outermost_heavy_atom_ang": 2.7, "binding_energy_eV": {"r²SCAN": 288.01, "HSE06": 288.06, "PBEsol": 288.1}, "shifts": [{"from": "free AlMe3's C bonded to 3 H and Al", "eV": {"r²SCAN": -1.45, "HSE06": -1.42, "PBEsol": -1.44}, "initial-state_part_in_r²SCAN_eV": -0.29, "final-state_part_in_r²SCAN_eV": -1.16}], "in_r²SCAN": {"bader_charge_without_and_with_the_hole_e": [-0.71, -1.37], "species'_gain_of_bader_electrons_with_the_hole": 0.12, "correction_for_the_hole's_images_already_included_eV": 3.73}}, {"line": "Ti 2p3/2", "atom": "Ti4", "which_is": "surface Ti bonded to 5 O, and to C of the species", "atoms_like_it_with_itself": 1, "bond_lengths_ang": {"O": [1.91, 1.96, 1.96, 1.96, 1.97], "species C": [2.37]}, "height_over_the_clean_face's_outermost_heavy_atom_ang": -0.7, "doubt": "Its energy was slow to settle, probably as electrons drifted into a level that the hole pulls down. So every functional's value may include some or all of that transfer, and a measured line may be split, or lie higher. ", "binding_energy_eV": {"r²SCAN": 463.23, "HSE06": 463.52, "PBEsol": 462.88}, "shifts": [{"from": "the substrate's own line", "eV": {"r²SCAN": -0.17, "HSE06": -0.17, "PBEsol": -0.1}, "initial-state_part_in_r²SCAN_eV": 0.0, "final-state_part_in_r²SCAN_eV": -0.17}], "in_r²SCAN": {"bader_charge_without_and_with_the_hole_e": [2.27, 2.01], "correction_for_the_hole's_images_already_included_eV": 3.34}}, {"line": "O 1s", "atom": "O5", "which_is": "surface O bonded to 2 Ti, and to Al of the species", "atoms_like_it_with_itself": 1, "bond_lengths_ang": {"Ti": [1.87, 1.96], "species Al": [1.82]}, "height_over_the_clean_face's_outermost_heavy_atom_ang": 0.1, "binding_energy_eV": {"r²SCAN": 535.88, "HSE06": 535.92, "PBEsol": 535.95}, "shifts": [{"from": "the substrate's own line", "eV": {"r²SCAN": 0.3, "HSE06": 0.28, "PBEsol": 0.28}, "initial-state_part_in_r²SCAN_eV": -0.13, "final-state_part_in_r²SCAN_eV": 0.43}], "in_r²SCAN": {"bader_charge_without_and_with_the_hole_e": [-1.3, -0.82], "correction_for_the_hole's_images_already_included_eV": 3.25}}], "agreement_of_the_functionals": {"shifts_whose_sign_they_agree_on": 4, "shifts_whose_sign_they_disagree_on": 0, "other_shifts_within_0.1_eV_of_zero_in_one_or_more": 1, "their_mean_span": "0.06 eV, or 7% of the shifts' mean size"}, "clean_face's_top_atoms'_binding_energies_in_r²SCAN_eV": ["O bonded to 2 Ti, 0.0 Å deep: 535.58", "Ti bonded to 5 O, 0.9 Å deep: 463.26", "O bonded to 3 Ti, 0.6 Å deep: 535.92", "Ti bonded to 6 O, 1.4 Å deep: 463.46", "O bonded to 3 Ti, 1.4 Å deep: 535.66", "O bonded to 3 Ti, 2.4 Å deep: 536.18"], "structure": {"about": "In Å, with z along the outward normal. The atoms with lines are numbered, and the rest of the species and the slab's nearest atoms follow.", "cell_ang": [[11.325, 0.0, 0.0], [0.0, 10.247, 0.0], [0.0, 0.0, 27.0]], "atoms": ["Al1 0.00 0.00 0.00", "C2 -0.14 -2.09 -0.27", "C3 -1.66 0.59 0.84", "Ti4 -0.04 -1.42 -2.54", "O5 -0.02 0.39 -1.78", "C 1.71 0.51 0.79", "H 1.71 0.33 1.87", "H 1.91 1.58 0.66", "H 2.57 -0.02 0.38", "H 0.56 -2.15 0.57", "H 0.13 -2.99 -0.84", "H -1.15 -2.28 0.11", "H -2.56 0.32 0.28", "H -1.76 0.18 1.85", "H -1.67 1.68 0.96", "Ti -0.04 1.46 -3.31", "O -0.04 -0.35 -4.12", "O -1.95 -1.83 -2.52", "O 1.87 -1.83 -2.50", "O -0.04 -3.24 -3.30", "O -3.82 0.28 -1.85", "O 3.75 0.28 -1.85", "O 1.83 -4.82 -1.87", "O 1.85 1.86 -3.27", "O -1.93 1.85 -3.26", "O -1.91 -4.82 -1.87", "O -0.04 3.31 -2.51", "Ti -1.95 -3.66 -3.29", "Ti 1.87 -3.66 -3.30", "Ti 3.75 -1.32 -2.72"]}, "run_times": ["the ground state of a slab in VASP, in PBEsol and then r²SCAN and then HSE06, with its answer to a field (157 atoms): 3,020 s on 16 vCPUs (AMD EPYC).", "a core hole of a slab in VASP, in PBEsol and then r²SCAN and then HSE06, 5 runs (157 atoms): 2,574 to 4,379 s each on 16 vCPUs (AMD EPYC, Intel Xeon)."]}